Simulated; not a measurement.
{"formula": "CaNiH3BP2O10", "space_group": "C2/c", "property": "altermagnetism and spin splitting", "method": {"name": "r²SCAN+U (U = 2.4 eV on Ni)", "program": "dft", "known_error": "Its classing of a given order agreed with a second analysis for all 137 antiferromagnets in our tests, and r²SCAN overstated the largest splitting by 40% in the one metal that we set against photoemission (Yang et al., arXiv:2405.12575)."}, "notes": ["These values belong to the calculated collinear order, which may well not be the real one, and another order would have others.", "A mean splitting is over a k-mesh with points where symmetry allows no splitting, which in our tests made it typically 5% too low, and can hide most of a small one.", "The remaining notes are on the crystal's structure and ground state.", "In our tests on oxides of divalent Mn or Ni, the gap in r²SCAN with a U was mostly too narrow, by up to 1.8 eV.", "r²SCAN+U can choose the wrong magnetic order, or give one to a crystal that really has none."], "values": {"is_altermagnet": true, "largest_spin_moment_within_a_sphere_μB": 1.74, "wave_type": "d", "mean_splitting_in_the_top_1_eV_of_filled_states_eV": 0.022, "mean_splitting_in_the_bottom_1_eV_of_empty_states_eV": 0.006, "largest_splitting_in_those_filled_states_eV": 0.153, "is_clearly_below_other_sorts_of_order": false, "best_other_order_less_best_altermagnet_meV_per_magnetic_atom": 0.0}, "structure": {"cell": {"a": 10.275, "b": 8.308, "c": 9.156, "beta": 116.02}, "sites": [["Ca", "4e", 0, 0.1262, 0.25], ["Ni", "4c", 0.25, 0.25, 0], ["H", "4d", 0.25, 0.25, 0.5], ["H", "8f", 0.0149, 0.3253, 0.5828], ["B", "4e", 0, 0.5254, 0.25], ["P", "8f", 0.2168, 0.0664, 0.673], ["O", "8f", 0.0589, 0.3831, 0.8998], ["O", "8f", 0.1153, 0.4124, 0.2558], ["O", "8f", 0.1573, 0.1902, 0.5291], ["O", "8f", 0.1625, 0.1039, 0.7985], ["O", "8f", 0.1645, 0.1032, 0.1134]], "relaxed_in": "r²SCAN+U (U = 2.4 eV on Ni)", "starting_structure": "a measured one from the Crystallography Open Database"}, "ground_state": {"method": "r²SCAN+U", "program": "dft", "energy_above_hull_meV_per_atom": 0, "magnetic_order": "antiferromagnetic"}, "notes_on_the_results": {"notes": ["In the calculated order, spins are opposed in all of the Ni–Ni pairs at 5.17 Å and in all at 6.18 Å. The real crystal's pattern can be another.", "It is an altermagnet, of d-wave type. No translation or inversion takes one spin's atoms to the other's, but a twofold rotation does. So the two spins' bands are split, with a sign that changes across two surfaces through Γ. Of the orders that were searched, the best that isn't an altermagnet lies within 0.5 meV per Ni of it, which is too close to rank. That compares the best order of each sort on the structure and k-points of the search's rougher runs, and so leaves out what each gains by relaxing. An order that alternates from cell to cell is no altermagnet. For each of the 5 distinct ways to double the cell, the one that is most like this order was also run, with no atom moved from this order's own relaxed structure. The lowest of those, which alternates across the (1 1 −1) planes, lies 3.6 meV per Ni higher. The energy that is given for the best other order counts the lowest of the doubled cells too.", "The splittings leave out spin–orbit coupling, and are between each band and the same band of the other spin at its k-point. The largest splitting found in the top 1 eV of the filled states is 0.15 eV, between −0.97 and −0.82 eV from the valence top, at a point near k = (0, 0.5, 0.33). Bands are paired in order of energy, which understates a splitting where they cross. Here k is in the reciprocal axes of the conventional cell."]}, "run_times": {"this_property": ["r²SCAN+U single point, 6 runs (spin-polarised): from 21 s (36 atoms, 72 k-points) to 57 s (72 atoms, 36 k-points) on 16 vCPUs (AMD EPYC), summing to 4.1 min."]}}